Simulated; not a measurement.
{"formula": "Na2IrH2F8", "space_group": "C2/m", "property": "Mössbauer parameters", "of": {"nucleus": "193Ir"}, "method": {"name": "r²SCAN", "program": "dft", "known_error": "These runs use the DFT code's usual PAW data, as the ground state did."}, "notes": ["The hyperfine field rests on the calculated magnetic order, leaves out its orbital and dipolar parts, which can be as large, and isn't given as a value. It has hardly been tested at this nucleus, and may be several times off.", "Spin–orbit coupling is left out, which can move the gradients at and beside Ir. In our tests it moved some heavy elements' by next to nothing, and Bi's in Bi₂Se₃ by over half.", "The gradients are those of the magnetic state, whose order, uneven filling of the orbitals or slight distortion can give a site a gradient or an asymmetry that the structure's symmetry forbids.", "The gradient at Ir depends on how its open d shell is filled, which spin–orbit coupling, left out here, can change. In our tests on four salts of Fe with nearly degenerate d orbitals, the splittings were mostly 1.6 to 3 times too large.", "The remaining notes are on the crystal's structure and ground state.", "The magnetic orders were compared without spin–orbit coupling, which is strong on Ir, and can change which is lowest.", "r²SCAN can choose the wrong magnetic order, or give one to a crystal that really has none."], "caution": "The crystal's structure or ground state is in some doubt; see the notes after the results.", "values": {"sites": {"Ir": {"isomer_shift_mm_per_s": -1.71, "quadrupole_splitting_mm_per_s": -5.52, "Vzz_1e21_V_per_m2": -35.8, "asymmetry": 0.0, "Vzz_axis": "towards a neighbouring F", "contact_hyperfine_field_T": null}}}, "structure": {"cell": {"a": 7.352, "b": 8.032, "c": 5.506, "beta": 114.43}, "sites": [["Na", "4g", 0, 0.2643, 0], ["Ir", "2c", 0, 0, 0.5], ["H", "4i", 0.352, 0, 0.2764], ["F", "4i", 0.1438, 0, 0.263], ["F", "4i", 0.4675, 0, 0.2355], ["F", "8j", 0.1643, 0.1693, 0.7367]], "relaxed_in": "r²SCAN", "starting_structure": "a guess, made by putting other elements into another crystal's structure, and relaxing or resizing it with learned potentials"}, "ground_state": {"method": "r²SCAN", "program": "dft", "energy_above_hull_meV_per_atom": 0, "magnetic_order": "ferromagnetic", "kind_of_order_is_decided_in_this_method": false}, "notes_on_the_results": {"notes": ["The parameters are for atoms at rest. Velocities are for the γ ray of 73 keV. The splitting has the sign of eQVzz, for the ground level's tabulated quadrupole moment Q of +751 mb (Stone, IAEA, INDC(NDS)-0833, 2021).", "At Ir the calculation gives a contact hyperfine field of −47.1 T, counted as positive along the crystal's net spin moment.", "By Löwdin's projections in the DFT code, Ir's d orbitals hold 6.71 electrons, and dxy + dx²−y² − (dxz + dyz)/2 − dz² is −0.66, with z along the axis of Vzz. These counts move charge from anions to cations, so they compare only between sites with like neighbours, and to about 0.03 electron. A positive imbalance makes Vzz more positive, but uneven p orbitals, which aren't counted, often outweigh it.", "The isomer shift is against Ir metal, from the density at the nucleus by a straight line that is fitted to the measured shifts of 7 sites. So few sites make the known error itself unsure, and five of them are complex ions, which we calculated in salts of our own choice.", "The remaining notes are on the crystal's structure and ground state.", "The magnetic order is undecided, since the lowest states are too close to rank with confidence.", "The gap depends on the order: in r²SCAN and on the same k-points, another state, with opposed spins and no net moment, has a gap that is 0.06 eV wider.", "Without a U, the gap in r²SCAN of a compound with moments on an open d shell can be several times too narrow.", "We don't give the band gap with spin–orbit coupling, which is in doubt."]}, "run_times": {"this_property": ["r²SCAN single point with electric field gradients (13 atoms, 294 k-points, spin-polarised): 88 s on 4 vCPUs (Intel Xeon).", "r²SCAN single point (13 atoms, 294 k-points, spin-polarised): 14 s on 16 vCPUs (AMD EPYC).", "Together these used 9.6 vCPU-minutes."]}}